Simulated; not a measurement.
{"formula": "Li2HgPuCl8", "space_group": "P2/m", "property": "relaxed structure and formation energy", "method": {"name": "r²SCAN+rVV10", "program": "dft", "known_error": "On compounds of Pa to Cm in our tests, with or without rVV10, it missed over 50 measured formation enthalpies by 0.07 to 0.08 eV per atom and 147 volumes by 2.2% on average."}, "notes": ["A learned potential took the relaxation's first steps, and DFT finished it. No distortion of lower symmetry was looked for, except any that an order of spins or orbitals brings, so the crystal may be unstable against one.", "The values with spin–orbit coupling rest on a further run, with no atom moved and the spins started along c. All the others leave it out. With Pa to Cm we haven't tested the coupling's effect on the formation energy against measurement, and it can differ much between functionals and between programs.", "The hull is built from a list of measured and predicted phases of these elements, in the same method. Most of those were relaxed by a learned potential and then loosely by DFT, which in a few left the potential's cell as it was.", "In our tests the cohesive energies of Th to Cm missed by up to 1 eV per atom.", "The density takes Pu's mass number as 244.", "A label such as Cl1 counts that element's sites, in the structure's order.", "Our list of phases has no other structure of this formula, so none was compared.", "A partly filled 5f shell has several states in r²SCAN, and a calculation can end in one that is up to 0.1 eV per atom above the lowest, with another gap and another ranking of the magnetic orders.", "The moments on plutonium are the spins alone, without the orbital moment, which opposes the spin and is usually as large or larger. The real moments on plutonium, and their order, may be quite different, or they may vanish.", "Plutonium has no stable isotope, so this crystal is radioactive.", "r²SCAN+rVV10 can choose the wrong magnetic order, or give one to a crystal that really has none."], "caution": "Some of these results are doubtful; see the notes after them.", "values": {"formation_energy_eV_per_atom": -1.776, "energy_above_hull_meV_per_atom": 40, "cohesive_energy_eV_per_atom": 3.29, "band_gap_eV": 1.07, "gap_is_direct": false, "least_direct_gap_eV": 1.18, "density_g_per_cm3": 4.24, "volume_Å3_per_atom": 24.24, "magnetic_order": "ferromagnetic", "kind_of_order_is_decided_in_this_method": false, "net_moment_μB_per_formula_unit": 4.0, "formation_energy_with_spin_orbit_eV_per_atom": -1.784, "band_gap_with_spin_orbit_eV": 1.21, "dimensions_of_bonding": 3, "is_polar": false, "nearest_neighbours_Å": {"Hg–Cl": 2.44, "Pu–Cl": 2.56, "Li–Cl": 2.58}, "neighbours": {"Li": "6 Cl (4 at 2.58 and 2 at 2.61 Å) [LiCl₆ octahedron, angles 75 to 101°]", "Hg": "6 Cl (2 at 2.44 and 4 at 2.87 Å, the nearest two 180° apart)", "Pu": "6 Cl (2 at 2.56 and 4 at 2.62 Å) [PuCl₆ octahedron]", "Cl1": "1 Hg at 2.44 Å and 2 Li at 2.58 Å", "Cl2": "1 Pu at 2.56 Å and 2 Li at 2.61 Å", "Cl3": "1 Li at 2.58 Å, 1 Pu at 2.62 Å and 1 Hg at 2.87 Å"}, "shortest_distances_of_other_pairs_Å": {"Li–Li": 3.89}, "lowest_mixture_of_other_formulas": [{"formula": "PuCl4", "space_group": "C2/c", "share_of_atoms": 0.417, "formation_energy_eV_per_atom": -2.151, "structure_is_by_analogy": true}, {"formula": "LiCl", "space_group": "Fm-3m", "share_of_atoms": 0.333, "formation_energy_eV_per_atom": -2.126, "structure_is_from": "the Materials Project"}, {"formula": "HgCl2", "space_group": "Pnma", "share_of_atoms": 0.25, "formation_energy_eV_per_atom": -0.845, "structure_is_from": "the Materials Project"}], "energy_above_that_mixture_meV_per_atom": 40}, "structure": {"cell": {"a": 5.97, "b": 8.021, "c": 6.087, "beta": 93.73}, "sites": [["Li", "2i", 0, 0.2422, 0], ["Hg", "1g", 0.5, 0, 0.5], ["Pu", "1h", 0.5, 0.5, 0.5], ["Cl", "2m", 0.2315, 0, 0.1794], ["Cl", "2n", 0.2197, 0.5, 0.163], ["Cl", "4o", 0.2568, 0.2714, 0.6778]], "relaxed_in": "r²SCAN+rVV10", "before_relaxation": {"source": "a calculated one from the Alexandria database", "space_group": "P2/m", "cell": {"a": 6.11, "b": 8.249, "c": 6.225, "beta": 95.19}, "sites": [["Li", "2i", 0, 0.2464, 0], ["Hg", "1g", 0.5, 0, 0.5], ["Pu", "1h", 0.5, 0.5, 0.5], ["Cl", "2m", 0.2141, 0, 0.1929], ["Cl", "2n", 0.2079, 0.5, 0.1744], ["Cl", "4o", 0.2809, 0.2757, 0.6871]]}}, "notes_on_the_results": {"notes": ["Through its 6 Cl, Li shares edges with 2 Li, and corners with 4 Hg and 4 Pu. Through its 6 Cl, Hg shares edges with 2 Pu, and corners with 8 Li. Through its 6 Cl, Pu shares edges with 2 Hg, and corners with 8 Li.", "The formation energy is relative to bcc Li, solid Hg, distorted δ-Pu (not its usual form, antiferromagnetic in r²SCAN+rVV10, unlike the real metal) and Cl₂ molecules.", "The magnetic order is undecided, since the lowest states are too close to rank with confidence.", "The band gap is indirect, from Γ to the zone-boundary point k = (0.5, 0, 0). Both edges of the gap belong to the majority spin. The least direct gap within one spin lies at Γ. r²SCAN puts the filled 5f levels of plutonium too high and the empty ones too low, so the real gap may be much wider than r²SCAN's, as it was by 1.5 to 2 eV in our tests of three dioxides. Here k is in the reciprocal axes of the conventional cell."]}, "run_times": {"relaxation_and_ground_state": ["The learned potential PET-OMat, first guess at the structure, which DFT may not use (12 atoms): 7 s on 4 vCPUs (AMD EPYC).", "r²SCAN+rVV10 single point, 3 runs (12 atoms, spin-polarised): from 49 s (36 k-points, light settings) to 91 s (32 k-points, light settings) on 4 vCPUs (Intel Xeon), summing to 3.6 min.", "r²SCAN+rVV10 single point, 10 runs (spin-polarised): from 22 s (24 atoms, 16 k-points, light settings) to 3.6 min (24 atoms, 72 k-points) on 16 vCPUs, summing to 13 min.", "r²SCAN+rVV10 relaxation (12 atoms, 36 k-points, spin-polarised, 15 steps): 2.8 min on 16 vCPUs (AMD EPYC).", "r²SCAN+rVV10 single point with band energies, 3 runs (12 atoms, spin-polarised): from 28 s (24 k-points, bands at 14 k-points) to 1.7 min (144 k-points, bands at 25 k-points) on 16 vCPUs, summing to 3.8 min.", "r²SCAN+rVV10+SOC single point with band energies, 2 runs (12 atoms, 24 k-points): 57 s (bands at 14 k-points) and 7.9 min (with a search for the band edges over many further k-points) on 16 vCPUs.", "Together these used 7.9 vCPU-hours."]}}